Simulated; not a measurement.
{"formula": "Ra4RhI4", "space_group": "C2/m", "property": "electric field gradients and quadrupole couplings", "method": {"name": "r²SCAN+rVV10", "program": "dft", "known_error": "In our tests on 74 crystals, 83 quadrupole couplings of various elements lay typically 10% from the measured ones, and within 25% four times in five, though small ones can be far off."}, "notes": ["The gradients are for atoms at rest. Vzz is the tensor's principal value of largest size. A coupling is the size of eQVzz/h, for the isotope's tabulated quadrupole moment Q (Stone, IAEA, INDC(NDS)-0833, 2021). A site's number counts its element's sites in the structure's order.", "Spin–orbit coupling is left out, which can move the gradients at and beside I. In our tests it moved some heavy elements' by next to nothing, and Bi's in Bi₂Se₃ by over half.", "We haven't compared a gradient at Ra1 and Ra2 with measurement, so the known error doesn't cover it.", "The remaining notes are on the crystal's structure and ground state.", "Nearly all the compounds of Ra from which the hull is built are copies of like elements' compounds, so a missing competing phase is likelier than usual."], "caution": "Some of these results are doubtful; see the notes after them.", "structure": {"cell": {"a": 17.529, "b": 4.824, "c": 11.567, "beta": 119.13}, "sites": [["Ra", "4i", 0.1678, 0, 0.2619], ["Ra", "4i", 0.4244, 0, 0.1109], ["Rh", "2a", 0, 0, 0], ["I", "4i", 0.2106, 0, 0.812], ["I", "4i", 0.387, 0, 0.5621]], "relaxed_in": "r²SCAN+rVV10", "starting_structure": "a guess, made by putting other elements into another crystal's structure, with its cell estimated from like compounds, by learned potentials and a fit to DFT's volumes"}, "values": {"sites": {"Ra1": {"Vzz_1e21_V_per_m2": -5.59, "asymmetry": 0.63}, "Ra2": {"Vzz_1e21_V_per_m2": -7.2, "asymmetry": 0.14}, "Rh": {"Vzz_1e21_V_per_m2": 8.73, "asymmetry": 0.41}, "I1": {"Vzz_1e21_V_per_m2": -7.96, "asymmetry": 0.74, "Vzz_axis": "at 83° to its shortest bond (to Ra)", "isotope": "127I", "quadrupole_coupling_size_MHz": 132, "highest_NQR_line_MHz": 36.6}, "I2": {"Vzz_1e21_V_per_m2": 3.65, "asymmetry": 0.93, "Vzz_axis": "towards a neighbouring Ra", "isotope": "127I", "quadrupole_coupling_size_MHz": 60.8, "highest_NQR_line_MHz": 16.3}}}, "ground_state": {"method": "r²SCAN+rVV10", "program": "dft", "energy_above_hull_meV_per_atom": 39, "magnetic_order": "none"}, "notes_on_the_results": {"notes": ["By Löwdin's projections, I1's p orbital along the axis of Vzz holds 1.81 electrons, and the two across it 1.74 each on average; I2's p orbital along the axis of Vzz holds 1.74 electrons, and the two across it 1.79 each on average. These counts move charge from anions to cations, so they compare only between sites with like neighbours, and to about 0.03 electron. In our tests an imbalance of under 0.2 electron followed the gradient poorly.", "At Ra1, Ra2 and Rh, a coarser mesh of k-points may change the gradient by up to a quarter, or by 0.04 × 10²¹ V/m² where it is small.", "Where the asymmetry is near 1, Vzz's sign and axis say little."]}, "run_times": {"this_property": ["r²SCAN+rVV10 single point with electric field gradients, 2 runs (9 atoms): 1.7 min (432 k-points) and 2.5 min (960 k-points) on 16 vCPUs (Intel Xeon).", "r²SCAN+rVV10 single point (9 atoms, 240 k-points): 80 s on 16 vCPUs (Intel Xeon).", "Together these used 88 vCPU-minutes."]}}